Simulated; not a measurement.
{"formula": "NiAuIn2", "space_group": "Imm2", "property": "optical response and colour of a metal", "method": {"name": "r²SCAN", "program": "dft", "known_error": "In our tests on 21 metals, its reflectance near 633 nm missed the measured one by 4 percentage points in the median, but by 19 to 28 in copper, TiN and AuAl₂, and in an earlier test by 38 in VN."}, "notes": ["The spectrum is that of independent particles, without local fields or spin–orbit coupling. The free electrons' damping isn't calculated, but taken as 0.1 eV. The transitions between bands are smeared by 0.1 eV, and their lifetimes, which would smooth peaks and dips, are left out.", "A reflectance is a flat surface's at normal incidence, and the colour is that of its mirror reflection in daylight. They and ε are means over polarisations. The film is free-standing and has that mean ε, and the sunlight is AM1.5G. The sphere is far smaller than the wavelength, and a value for a range is a mean over photon energy. The dip is the lowest clear local minimum from 390 to 750 nm, and its place is only rough.", "r²SCAN puts the filled d bands of Au too high, so any transitions from them begin too low, in a true metal by some tenths of an eV.", "The lowest plasmon is taken as the first energy at which ε₁ rises through zero with an ε₂ under 2, or under 5 if that zero is sharp. The strongest peak of energy loss can lie far higher. Over 8 eV ε₁ often grazes zero, so the plasmon can be many eV wide, and another zero could have counted. Its energy hasn't been tested against measurement."], "structure": {"cell": {"a": 2.942, "b": 4.282, "c": 11.853}, "sites": [["Ni", "2a", 0, 0, 0], ["Au", "2b", 0, 0.5, 0.3045], ["In", "2a", 0, 0, 0.4773], ["In", "2b", 0, 0.5, 0.6881]], "relaxed_in": "r²SCAN", "starting_structure": "a calculated one from the Alexandria database"}, "values": {"unscreened_plasma_energy_of_free_electrons_eV": 6.5, "least_unscreened_plasma_energy_over_polarisations_eV": 5.79, "polarisation_of_plasmon_and_onset": "along b", "lowest_plasmon_eV": 12.11, "interband_onset_eV": null, "reflectance_percent": {"450 nm": 54, "550 nm": 57, "633 nm": 57, "650 nm": 59}, "permittivity_at_633_nm": {"ε1": -4.1, "ε2": 16}, "dip_in_reflectance": {"wavelength_nm": 420, "reflectance_percent": 52}, "interband_ε2": {"0.5 eV": 47, "0.75 eV": 22, "1 eV": 19, "1.25 eV": 28, "1.5 eV": 24, "2 eV": 16, "3 eV": 14, "5 eV": 5.6}, "plasmonic_quality_−ε1/ε2_at_633_nm": 0.26, "colour_CIELAB": {"L*": 80, "a*": -2, "b*": 3, "C*": 3}, "sunlight_absorbed_by_an_opaque_piece_percent": 34, "daylight_through_a_10_nm_film_percent": 24, "width_of_hyperbolic_range_eV": 0.0, "absorption_of_a_small_sphere_in_water_um2_per_um3": {"400 to 700 nm": 17, "700 to 1350 nm": 4.5}, "mean_interband_ε2_from_800_to_2500_nm": 25}, "ground_state": {"method": "r²SCAN", "program": "dft", "energy_above_hull_meV_per_atom": 88, "magnetic_order": "none"}, "notes_on_the_results": {"notes": ["The free electrons' plasma energy is 6.50 eV (5.8 along a, 7.3 along b and 6.3 along c). The plasmon is given for light polarised along b, where the crystal conducts best. With the transitions between bands, the lowest plasmon lies at 12.11 eV, where that polarisation's ε₁ rises through zero and ε₂, with the free electrons' part, is 1.1.", "Up to 8 eV, the mean ε₂ of the transitions between bands has local peaks of 60 at 0.4 eV and 27 at 1.3 eV. For light polarised along b, the ε₂ of the transitions between bands is already over 1 at 0.3 eV, the lowest energy that is looked at, so no onset is given. A clear window, in which it stays under 1 just above the plasmon, is looked for only where the plasmon lies under 5 eV.", "At 633 nm, by axis, ε is 0.04 + 23i along a, −3.3 + 10i along b and −9.1 + 15i along c. Depending on the polarisation, it reflects 56% along a, 51% along b and 64% along c, a contrast of 13 points.", "The absorption of a small sphere of it in water has no strong, clear peak between 0.5 and 5 eV, but rises to 95 μm² per μm³ by 5 eV. The sphere's plasmon needs ε₁ near −3.5 and a small ε₂.", "From 1.05 eV to 1.23 eV, ε₁ is negative for one polarisation and positive for another, and that is the widest of several such stretches. But to count as hyperbolic it has to be larger in size than ε₂ in both, and no such range is 0.05 eV wide. Within that stretch it comes nearest at 1.12 eV, where ε is 5.7 + 27i along a, −37 + 21i along b and −6.1 + 31i along c."]}, "run_times": {"this_property": ["r²SCAN single point with independent-particle optics (4 atoms, 800 k-points, 400-point k-mesh for the optics, 61 bands, k·p interpolation between the k-points): 41 s on 4 vCPUs (AMD EPYC)."]}}